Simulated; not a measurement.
{"formula": "PbHgS2", "space_group": "R-3m", "property": "relaxed structure and formation energy", "method": {"name": "r²SCAN+rVV10", "program": "dft"}, "notes": ["A learned potential took the relaxation's first steps, and DFT finished it. No distortion of lower symmetry was looked for, except any that an order of spins or orbitals brings, so the crystal may be unstable against one.", "The values with spin–orbit coupling rest on a further run, with no atom moved. All the others leave it out. In our tests on four compounds of Pb, formation energies lay 0.12 eV per atom below measured enthalpies on average without the coupling, and 0.03 below with it.", "The hull is built from a list of measured and predicted phases of these elements, in the same method. Most of those were relaxed by a learned potential and then loosely by DFT, which in a few left the potential's cell as it was.", "Without spin–orbit coupling, which lowers free atoms of Tl, Pb, Bi and Po, the cohesive energy is too high.", "Our list of phases has no other structure of this formula, so none was compared.", "With spin–orbit coupling a gap in r²SCAN+rVV10 is usually too narrow, so it needn't be nearer the real one than the gap without."], "caution": "Some of these results are doubtful; see the notes after them.", "structure": {"cell": {"a": 4.42, "c": 22.688}, "sites": [["Pb", "3a", 0, 0, 0], ["Hg", "3b", 0, 0, 0.5], ["S", "6c", 0, 0, 0.3986]], "relaxed_in": "r²SCAN+rVV10", "before_relaxation": {"source": "a calculated one from the Alexandria database", "space_group": "R-3m", "cell": {"a": 4.556, "c": 22.592}, "sites": [["Pb", "3a", 0, 0, 0], ["Hg", "3b", 0, 0, 0.5], ["S", "6c", 0, 0, 0.3968]]}}, "values": {"formation_energy_eV_per_atom": -0.321, "energy_above_hull_meV_per_atom": 135, "cohesive_energy_eV_per_atom": 2.82, "band_gap_eV": 1.62, "gap_is_direct": false, "least_direct_gap_eV": 2.21, "density_g_per_cm3": 6.12, "volume_Å3_per_atom": 31.99, "magnetic_order": "none", "formation_energy_with_spin_orbit_eV_per_atom": -0.265, "band_gap_with_spin_orbit_eV": 1.51, "least_direct_gap_with_spin_orbit_eV": 2.1, "dimensions_of_bonding": 3, "is_polar": false, "nearest_neighbours_Å": {"Hg–S": 2.3, "Pb–S": 2.95}, "neighbours": {"Pb": "6 S at 2.95 Å [PbS₆ octahedron, angles 83 to 97°]", "Hg": "2 S at 2.30 Å (180° apart)", "S": "1 Hg at 2.30 Å and 3 Pb at 2.95 Å"}, "lowest_mixture_of_other_formulas": [{"formula": "HgS", "space_group": "P3_221", "share_of_atoms": 0.5, "formation_energy_eV_per_atom": -0.242, "structure_is_from": "the Materials Project"}, {"formula": "PbS", "space_group": "Fm-3m", "share_of_atoms": 0.5, "formation_energy_eV_per_atom": -0.671, "structure_is_from": "the Materials Project"}], "energy_above_that_mixture_meV_per_atom": 135}, "notes_on_the_results": {"notes": ["Through its 6 S, Pb shares edges with 6 Pb. That count leaves out Hg.", "The formation energy is relative to fcc Pb, solid Hg and orthorhombic S₈.", "No moments survive from a start with parallel spins.", "The band gap is indirect, from a point near k = (0.24, 0.29, 1.35) to a point near k = (0.33, 0, 0.48). The least direct gap lies at a point near k = (0.24, 0.26, 1.48). Here k is in the reciprocal axes of the conventional cell.", "Spin–orbit coupling narrows the gap in r²SCAN+rVV10 little, if at all. In our tests on such compounds of Pb, Bi or Po, that gap was typically 20 to 30% narrower than HSE06's, which may itself be too wide."], "on_the_method": {"known_error": "On compounds with a large volume per atom in our tests, it missed measured formation enthalpies by 0.06 eV per atom and volumes by 1.7% on average. Its competing phases and elements may have used any of our builds. Put on one zero, their energies agreed within 0.13 meV per atom in nine of ten, but about one magnetic run in fifty ended in another state."}}, "run_times": {"relaxation_and_ground_state": ["The learned potential PET-MAD, first guess at the structure, which DFT may not use (4 atoms): 14 s on 4 vCPUs (AMD EPYC).", "r²SCAN+rVV10 single point, 3 runs (4 atoms): from 4 s (49 k-points) to 7 s (338 k-points) on 4 vCPUs (Intel Xeon), summing to 16 s.", "r²SCAN+rVV10 relaxation (4 atoms, 64 k-points, 6 steps): 6 s on 4 vCPUs (Intel Xeon).", "r²SCAN+rVV10 single point with band energies, 3 runs (4 atoms, 75 k-points): from 7 s (bands at 15 k-points) to 10 s (bands at 70 k-points) on 4 vCPUs (Intel Xeon), summing to 25 s.", "r²SCAN+rVV10+SOC single point with band energies (4 atoms, 49 k-points, bands at 13 k-points): 10 s on 4 vCPUs (Intel Xeon).", "r²SCAN+rVV10+SOC single point with band energies (4 atoms, 49 k-points, with a search for the band edges over many further k-points): 4 s on 16 vCPUs (Intel Xeon).", "Together these used 5.8 vCPU-minutes."]}}